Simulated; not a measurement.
{"formula": "KSi", "space_group": "I4_1/acd", "property": "band gap under pressure", "method": {"name": "r²SCAN, from cells of slightly less and more volume with the shape and atoms relaxed, at 0 K", "program": "dft", "known_error": "In our tests of r²SCAN on nine mostly stiff crystals without moments, the gap's dE/d ln V was on average 1.0 eV from the measured one and its dE/dP 7 meV per GPa, though a soft crystal's error per GPa can be many times that."}, "notes": ["The remaining notes are on the crystal's structure and ground state.", "A real form can lie above another if it is made at high pressure or temperature. DFT can also misrank two forms, as r²SCAN puts rutile above anatase, and hcp Co above bcc.", "The gap in r²SCAN is typically 20 to 30% too narrow, by our tests."], "caution": "The crystal's structure or ground state is in some doubt; see the notes after the results.", "structure": {"origin_choice": 2, "cell": {"a": 10.585, "c": 17.207}, "sites": [["K", "16e", 0.1427, 0, 0.25], ["K", "16f", 0.1221, 0.3721, 0.125], ["Si", "32g", 0.0614, 0.1531, 0.4242]], "relaxed_in": "r²SCAN", "starting_structure": "a calculated one from the Materials Project"}, "values": {"gap_slope_with_pressure_meV_per_GPa": 84.4, "gap_slope_with_log_volume_eV": -1.59, "least_direct_gap_slope_with_log_volume_eV": -1.76, "hydrostatic_bulk_modulus_GPa": 18.8}, "ground_state": {"method": "r²SCAN", "program": "dft", "energy_above_hull_meV_per_atom": 15, "band_gap_eV": 1.53, "magnetic_order": "none"}, "notes_on_the_results": {"notes": ["With 2% less and more volume (steps of 0.02 in ln V), and the shape and atoms relaxed, the pressure changes by +0.40 and −0.36 GPa, which is a bulk modulus of 18.8 GPa. Each 1% of volume changes a by 0.36% and c by 0.29%.", "The r²SCAN gap changes by +32 meV when squeezed and by −31 meV when stretched, so dE/d ln V is −1.59 eV and dE/dP is 84.4 meV per GPa.", "The least direct gap changes by +35 meV when squeezed and by −35 meV when stretched, so its dE/d ln V is −1.76 eV and its dE/dP is 93.6 meV per GPa.", "The remaining notes are on the crystal's structure and ground state.", "The crystal lies 15 meV per atom above another structure of this formula, a measured one (COD 8102921) in space group P-43n."]}, "run_times": {"this_property": ["r²SCAN relaxation in a fixed cell, 7 runs (32 atoms, 75 k-points): from 17 s (2 steps) to 26 s (3 steps) on 16 vCPUs (AMD EPYC), summing to 2.5 min.", "r²SCAN single point with band energies, 3 runs (32 atoms, 16 k-points, bands at 27 k-points): 15 to 18 s each on 16 vCPUs (AMD EPYC), summing to 51 s.", "Together these used 54 vCPU-minutes."]}}